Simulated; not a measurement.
{"formula": "Ti3FeAs2", "space_group": "P-4m2", "property": "magnetocrystalline anisotropy and orbital moments", "method": {"name": "r²SCAN with spin–orbit coupling, in the projected form, by second variation, summed by tetrahedra", "program": "dft", "known_error": "On 20 ferromagnetic metals in our tests, given their measured structures and orders, it had the measured easy direction for 16 and the anisotropy constant within a factor of two for 10, but another order can reverse its sign. r²SCAN has no unique form for spins that can tilt. On 60 random magnets with small cells, in the DFT code but with smearing, older PAW data and coarser k-meshes, the spin–orbit part in its multicollinear form, which we trust less, differed from the projected form's by a median of 21%, and had the other sign for 6. In the projected form, second variation came within 10% of self-consistent runs for 56 of the 58 of those that had both."}, "notes": ["In the calculated order, spins are opposed in half of the Fe–Fe pairs at 3.64 Å and in all at 5.14 Å. The real crystal's pattern can be another.", "The anisotropy is for 0 K, and includes the dipolar energy. We haven't tested the orbital moments against measurements.", "An element's sites are numbered as they come in the structure.", "The remaining notes are on the crystal's structure and ground state.", "r²SCAN puts the magnetic metals Cr, Fe and Co too low in energy beside many of their compounds, so one that has been made can seem unstable, most of all where that element is among its competing phases.", "r²SCAN can give a metal moments that are too large, or that the real one lacks, and can choose the wrong order."], "caution": "Some of these results are doubtful; see the notes after them.", "values": {"anisotropy_constant_MJ_per_m3": 0.0099, "anisotropy_energy_meV_per_magnetic_atom": 0.0056, "easy_axis": "c", "hard_axis": "b", "direction_is_clear_of_the_k_point_error": false, "orbital_moments_μB": {"spins along c": {"Ti2": -0.001, "Fe": 0.043}, "spins along a": {"Ti2": -0.004, "Fe": 0.046}}}, "structure": {"cell": {"a": 3.638, "c": 6.848}, "sites": [["Ti", "1a", 0, 0, 0], ["Ti", "2g", 0, 0.5, 0.3536], ["Fe", "1b", 0.5, 0.5, 0], ["As", "2g", 0, 0.5, 0.7315]], "relaxed_in": "r²SCAN", "starting_structure": "a calculated one, made by putting other elements into a structure from the Materials Project or the Crystallography Open Database and relaxing it with the learned potential PET-OMat"}, "ground_state": {"method": "r²SCAN", "program": "dft", "energy_above_hull_meV_per_atom": 45, "magnetic_order": "antiferromagnetic"}, "notes_on_the_results": {"notes": ["Spin–orbit coupling is added to the collinear state by second variation. In r²SCAN the spin moments within atomic spheres are Ti2 ±0.04 and 0.00; Fe ±2.36 μB.", "The easiest direction comes out as c. Spins along a cost 0.0056 meV per magnetic atom more, and along b, the hardest, 0.0759. The barrier between the first two is K = 0.0099 MJ/m³, to within about 0.0057 from the k-points and how they are summed. K is too near its error, so which direction is easier isn't settled. The order has less symmetry than the crystal, and this is for the domain whose spins are reversed by the shortest step along b and kept by that along a.", "In meV per magnetic atom, the energy along a less that along c is made of +0.0102 from spin–orbit coupling in second variation with smearing, +0.0065 from removing the smearing and −0.0111 from the dipolar fields between the atoms (without a sample's shape). Half the change in each element's spin–orbit energy is Ti −0.0251, Fe +0.0584, As −0.0238. That splits what two elements cause together equally between them, and would add up to the first part if second order were exact. The shares leave out what removing the smearing adds, so they are at best a rough guide to which element causes the anisotropy.", "Orbital moments are means over a site's atoms, projected on orthogonalised (Löwdin) atomic orbitals, in second variation, and positive where parallel to the atom's spin.", "The elements' parts nearly cancel, so second variation may be far off a self-consistent result.", "The dipolar part is summed over the spin density of the run without spin–orbit coupling. It leaves out each atom's field on itself, taking an atom to be all the points that lie nearest to it. With touching spheres as the atoms, it would be −0.0112 meV per magnetic atom, in place of −0.0111.", "In its projected form, r²SCAN sees the spin density only along the direction that is being tested, so a tilt of the spins away from that direction has no exchange field.", "The finest k-mesh has 1,728 points. The directions' energies are summed on it by tetrahedra, which have no smearing but converge more slowly with the k-mesh. The density, the spin and orbital moments and the elements' shares have a Gaussian smearing of 0.1 eV. The PAW data and the cutoff, of 561 eV, are the defaults of the DFT code.", "The remaining notes are on the crystal's structure and ground state.", "In its magnetic order, a distortion strains the crystal by up to 1.4%, which is averaged out in the structure that is given."]}, "run_times": {"this_property": ["r²SCAN single point (12 atoms, 216 k-points, spin-polarised): 40 s on 8 vCPUs (Intel Xeon).", "NumPy and SciPy, dipolar sum over the spin density: 5 s on 8 vCPUs (Intel Xeon).", "r²SCAN single point with force-theorem magnetic anisotropy, continued from the converged state (12 atoms, 216 k-points, 1,728-point k-mesh for the non-self-consistent bands, spin-polarised): 5.7 min on 8 vCPUs (Intel Xeon).", "Together these used 52 vCPU-minutes."]}}